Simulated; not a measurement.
{"film": "hydrogenated amorphous silicon, with 10% H", "guest": "Ni", "charge": "0", "method": "Plane-wave PAW DFT in our DFT code, at Γ, in fixed periodic cells with one added atom of the guest. Many starts were proposed by a learned potential, and r²SCAN found every structure here, with a cutoff of 330 eV, coarse grids and a held total spin. Energies are single points at those structures, with a free spin and the program's search for lower electronic states, in r²SCAN, r²SCAN+rVV10 and PBEsol at 570 eV, and in HSE06 and DD-PBE0 at 510 eV. (The cutoffs are smooth, and the program's warnings quote their upper ends, 10% higher.) Another method may prefer another site, spin or path than r²SCAN's. DD-PBE0 is PBE0 with 1/ε∞ of exact exchange, here 0.09. A full shell with a wide gap was tested for a magnetic state only in r²SCAN. There is no spin–orbit coupling, and no thermal or zero-point term. A cell's highest filled and lowest empty Kohn–Sham levels are given where they lie at the guest, shifted for its images, which can put them outside the gap.", "cells": "The film is modelled by 6 periodic cells, with no surface, which were chosen from 20 for a low energy, a wide gap and few dangling bonds. First learned NEP potentials quenched them from the melt at a median rate of about 20 K/ps and a chosen density, with springs against gas molecules, and the learned PET-MAD-S 1.6 annealed those. r²SCAN, in an earlier build of our DFT code, then aged each by keeping whichever of over 100 local disturbances lowered it, and r²SCAN+rVV10 relaxed it to zero stress. This record uses 3 of them.", "check_against_measurements": "This has only loose comparisons, with trap-limited diffusion in amorphous silicon without hydrogen. r²SCAN's barriers of Cu⁺, Ag⁺ and Li⁺ are 9%, 27% and 41% under those, and neutral Au's is 29% over. In the method's main check, which it missed, singly charged ions' barriers in SiO₂ and As₂Se₃ were about a quarter too low.", "known_errors": "Cells' barriers scatter by a median 21% of their mean. A missed chain leaves a barrier too high, and a missed site too low. Searched twice as hard from another seed, 11 barriers under 2.8 eV moved by a mean of 7% (37% at worst). Higher ones are usually too high: 11 moved by a mean of 12% (39% at worst), mostly downwards. The RPA, at r²SCAN's structures, differed from 113 full shells' barriers by a mean of 4%, and VASP's r²SCAN from 14 barriers by 1%. In cells four times as large, 9 barriers at charge +1 moved by a mean of 1.4%, and 3 other saddles weren't found again. Real films have rarer and deeper traps, and other defects, than a few small cells do.", "film_alone": {"atoms_in_a_cell": {"H": 12, "Si": 108}, "density_g_per_cm3": 2.16, "r²SCAN_permittivity_at_Γ_as_a_median_of_three_cells": {"static": 11.52, "optical": 11.04}, "gap_at_Γ_eV": {"r²SCAN": 1.27, "r²SCAN+rVV10": 1.26, "PBEsol": 1.04, "HSE06": 1.65, "DD-PBE0": 1.51}}, "definitions": "A cell's barrier is the highest top on the lowest chain of hops found that takes the guest from its lowest site to a site at least 10 Å away, and counts from the lowest site. The search, in r²SCAN, pulled the guest from the low sites in many directions, ran elastic bands between some of them, converged the saddles that mattered, and relaxed to both sides of each. The other methods were run only at the first site and r²SCAN's one or two highest tops, so they can miss their own highest. It's that atom's own barrier, with no field and no other defect. The charge is the whole cell's, and the barrier has no correction for its images. The film's strain energy is that of its atoms as they stand, with the guest taken away, over the untouched film. Its lasting change compares the last site with the first, each emptied and relaxed. Two of the film's atoms count as bonded up to 0.33 Å over their covalent radii's sum, unless both are Si, Ge, B or P and they share two or more N, O or C neighbours. A bond is listed as broken or made only if their distance also changes by over 0.5 Å, and a metal's contacts with metals, Si or Ge aren't listed.", "this_charge's_mean_energy_over_the_stablest_at_mid-gap_eV": {"r²SCAN": 0.0, "HSE06": 0.0}, "mean_barrier_eV": {"r²SCAN": 1.24, "r²SCAN+rVV10": 1.22, "PBEsol": 1.06, "HSE06": 1.16, "DD-PBE0": 1.12}, "methods_spread_percent_of_r²SCAN's": 15, "methods_agree_on_the_cells'_order": true, "rates": {"about": "log₁₀ of the rate a second of such a move, from each method's mean barrier, with an assumed prefactor of 10¹³ a second, no field, and the film and the charge unchanged. An error of 0.2 eV is 1.5 powers of ten at 400 °C.", "100 °C": {"r²SCAN": -3.7, "r²SCAN+rVV10": -3.5, "PBEsol": -1.3, "HSE06": -2.7, "DD-PBE0": -2.1, "r²SCAN's_slowest_and_fastest_cells": [-8.6, 0.0]}, "400 °C": {"r²SCAN": 3.7, "r²SCAN+rVV10": 3.9, "PBEsol": 5.1, "HSE06": 4.3, "DD-PBE0": 4.6, "r²SCAN's_slowest_and_fastest_cells": [1.0, 5.8]}}, "by_cell": {"cell 1": {"search": "68 pulls and 9 bands met 64 sites and 0 converged saddles, in 5,225 force calls, of which the last 4,332 gained little or nothing.", "barrier_eV": {"r²SCAN": 1.6, "r²SCAN+rVV10": 1.58, "PBEsol": 1.37, "HSE06": 1.5, "DD-PBE0": 1.45}, "r²SCAN": {"lowest_site": {"film's_bonds_changed": "none", "neighbours_Å": "Si 2.17, Si 2.26, Si 2.30, Si 2.33, Si 2.36", "cell's_moment_μB": 0, "film's_strain_energy_eV": 0.48, "atoms_within_3.6_Å_of_the_guest_xyz": "Si -0.36 -1.09 1.84; Si 0.04 1.41 1.77; Si 1.62 -0.99 -1.31; Si -2.26 -0.55 -0.09; Si -0.95 -0.92 -1.96; Si -0.45 2.98 0.09; Si 0.58 2.57 -1.94; Si 0.31 -2.88 -1.86; Si -0.56 0.94 -3.41"}, "highest_top": {"distance_from_the_lowest_site_Å": 8.9, "film's_bonds_changed_since_then": "none", "neighbours_Å": "Si 2.17, Si 2.31, Si 2.34, Si 2.39, Si 2.60, Si 2.79", "cell's_moment_μB": 0, "film's_strain_energy_eV": 0.47, "atoms_within_3.6_Å_of_the_guest_xyz": "Si 1.40 1.64 0.23; Si -1.25 -1.76 -0.80; Si 2.13 -0.91 0.34; Si -2.32 -0.13 0.57; Si -0.11 2.08 -1.56; Si -1.14 0.30 2.53; Si -2.32 1.85 -0.62; Si -0.03 2.33 1.96; Si -0.46 -1.49 -3.01; Si -0.63 -3.44 0.63"}, "hops": [{"top_eV": 1.03, "top_is": "the highest point of a pull or a band, as no saddle converged", "neighbours_at_the_top_Å": "Si 2.10, Si 2.16, Si 2.18, Si 2.25", "next_site_eV": 0.69, "neighbours_there_Å": "Si 2.20, Si 2.22, Si 2.24, Si 2.35, Si 2.36, Si 2.56", "guest_moves_Å": 2.9, "film's_largest_move_Å": 0.7, "lesser_sites_passed": 1}, {"top_eV": 1.48, "top_is": "the highest point of a pull or a band, as no saddle converged", "neighbours_at_the_top_Å": "Si 2.24, Si 2.29, Si 2.34, Si 2.43, Si 2.61, Si 2.70, Si 2.88", "next_site_eV": 1.11, "neighbours_there_Å": "Si 2.23, Si 2.25, Si 2.34, Si 2.36, Si 2.49, Si 2.51", "guest_moves_Å": 3.7, "film's_largest_move_Å": 1.0, "lesser_sites_passed": 2}, {"top_eV": 1.33, "top_is": "the highest point of a pull or a band, as no saddle converged", "neighbours_at_the_top_Å": "Si 2.25, Si 2.27, Si 2.29, Si 2.46, Si 2.61, Si 2.62", "next_site_eV": 0.78, "neighbours_there_Å": "Si 2.33, Si 2.36, Si 2.37, Si 2.44, Si 2.44, Si 2.54, Si 2.54", "guest_moves_Å": 1.2, "film's_largest_move_Å": 0.6}, {"top_eV": 1.6, "top_is": "the highest point of a pull or a band, as no saddle converged", "neighbours_at_the_top_Å": "Si 2.17, Si 2.31, Si 2.34, Si 2.39, Si 2.60, Si 2.79", "next_site_eV": 1.05, "neighbours_there_Å": "Si 2.33, Si 2.35, Si 2.35, Si 2.36, Si 2.46, Si 2.49", "guest_moves_Å": 2.7, "film's_largest_move_Å": 0.2}], "film's_bonds_changed_at_the_end": "none", "lasting_change_in_the_film_eV": 0.0}}, "cell 2": {"search": "91 pulls and 10 bands met 72 sites and 1 converged saddles, in 6,030 force calls, of which the last 4,260 gained little or nothing.", "barrier_eV": {"r²SCAN": 1.15, "r²SCAN+rVV10": 1.14, "PBEsol": 1.06, "HSE06": 1.06, "DD-PBE0": 1.06}, "r²SCAN": {"lowest_site": {"film's_bonds_changed": "none", "neighbours_Å": "H 1.66, Si 2.22, Si 2.26, Si 2.30, Si 2.48, Si 2.66", "cell's_moment_μB": 0, "film's_strain_energy_eV": 0.4, "atoms_within_3.6_Å_of_the_guest_xyz": "H -0.48 1.21 1.03; Si 1.83 0.51 -1.15; Si -1.24 -1.89 -0.12; Si -0.62 1.66 -1.47; Si -2.29 0.08 -0.96; Si 0.33 1.09 2.37; Si 0.86 -2.27 1.10; Si 1.92 -0.59 2.36"}, "highest_top": {"distance_from_the_lowest_site_Å": 8.8, "film's_bonds_changed_since_then": "none", "neighbours_Å": "Si 2.25, Si 2.29, Si 2.29, Si 2.40, Si 2.40", "cell's_moment_μB": 0, "film's_strain_energy_eV": 0.14, "atoms_within_3.6_Å_of_the_guest_xyz": "Si -1.29 -0.85 -1.63; Si 2.28 -0.05 0.20; Si 1.06 -1.53 -1.34; Si 0.95 -0.21 2.20; Si -2.06 1.15 -0.46; Si -0.49 1.65 2.43; Si -1.28 -1.22 2.40; Si -0.78 2.93 0.54; Si -2.58 0.62 1.74; Si 2.31 2.10 -0.89"}, "hops": [{"top_eV": 0.71, "top_is": "the highest point of a pull or a band, as no saddle converged", "neighbours_at_the_top_Å": "Si 2.19, Si 2.24, Si 2.25, Si 2.64, Si 2.85", "next_site_eV": 0.31, "neighbours_there_Å": "Si 2.19, Si 2.28, Si 2.31, Si 2.42, Si 2.75, Si 2.90", "guest_moves_Å": 2.2, "film's_largest_move_Å": 0.4}, {"top_eV": 0.86, "top_is": "the highest point of a pull or a band, as no saddle converged", "neighbours_at_the_top_Å": "Si 2.19, Si 2.27, Si 2.35, Si 2.46, Si 2.50", "next_site_eV": 0.28, "neighbours_there_Å": "Si 2.19, Si 2.21, Si 2.22, Si 2.27, Si 2.32", "guest_moves_Å": 3.2, "film's_largest_move_Å": 0.3, "lesser_sites_passed": 1}, {"top_eV": 0.57, "top_is": "the highest point of a pull or a band, as no saddle converged", "neighbours_at_the_top_Å": "Si 2.29, Si 2.35, Si 2.37, Si 2.45, Si 2.47, Si 2.56", "next_site_eV": 0.14, "neighbours_there_Å": "Si 2.22, Si 2.23, Si 2.28, Si 2.30, Si 2.32", "guest_moves_Å": 2.1, "film's_largest_move_Å": 0.4}, {"top_eV": 1.15, "neighbours_at_the_top_Å": "Si 2.25, Si 2.29, Si 2.29, Si 2.40, Si 2.40", "next_site_eV": 0.52, "neighbours_there_Å": "Si 2.32, Si 2.32, Si 2.35, Si 2.38, Si 2.40, Si 2.46, Si 2.94", "guest_moves_Å": 3.8, "film's_largest_move_Å": 0.2, "lesser_sites_passed": 1}], "film's_bonds_changed_at_the_end": "none", "lasting_change_in_the_film_eV": 0.0}}, "cell 3": {"search": "207 pulls and 19 bands met 120 sites and 2 converged saddles, in 12,927 force calls, of which the last 4,486 gained little or nothing.", "barrier_eV": {"r²SCAN": 0.96, "r²SCAN+rVV10": 0.93, "PBEsol": 0.75, "HSE06": 0.93, "DD-PBE0": 0.83}, "r²SCAN": {"lowest_site": {"film's_bonds_changed": "none", "neighbours_Å": "Si 2.19, Si 2.21, Si 2.22, Si 2.33, Si 2.44", "cell's_moment_μB": 0, "film's_strain_energy_eV": -0.28, "atoms_within_3.6_Å_of_the_guest_xyz": "Si -0.40 2.15 0.19; Si -0.68 -1.11 -1.79; Si -0.73 -1.80 1.08; Si 1.71 0.83 1.35; Si -1.72 1.01 -1.40; Si 1.64 -1.45 -2.21; Si 3.02 -1.26 1.15; Si 2.09 -2.81 -0.34"}, "highest_top": {"distance_from_the_lowest_site_Å": 10.0, "film's_bonds_changed_since_then": "none", "neighbours_Å": "Si 2.25, Si 2.35, Si 2.38, Si 2.43, Si 2.66, Si 2.83, Si 2.87, Si 2.88", "cell's_moment_μB": 0, "film's_strain_energy_eV": -0.81, "atoms_within_3.6_Å_of_the_guest_xyz": "Si 1.24 1.51 1.11; Si 2.18 -0.70 0.52; Si -1.07 0.90 -1.93; Si -0.81 0.78 2.15; Si 0.20 2.55 -0.73; Si -1.19 -1.61 2.00; Si -2.71 -0.39 -0.85; Si 1.45 -2.15 -1.26; Si -1.95 -2.48 -0.18"}, "hops": [{"top_eV": 0.87, "top_is": "the highest point of a pull or a band, as no saddle converged", "neighbours_at_the_top_Å": "Si 2.16, Si 2.23, Si 2.28, Si 2.44, Si 2.59", "next_site_eV": 0.76, "neighbours_there_Å": "Si 2.26, Si 2.27, Si 2.33, Si 2.38, Si 2.40", "guest_moves_Å": 2.6, "film's_largest_move_Å": 0.4, "lesser_sites_passed": 1}, {"top_eV": 0.94, "top_is": "the highest point of a pull or a band, as no saddle converged", "neighbours_at_the_top_Å": "Si 2.25, Si 2.26, Si 2.30, Si 2.31, Si 2.54, Si 2.77, Si 2.79", "next_site_eV": 0.56, "neighbours_there_Å": "Si 2.25, Si 2.31, Si 2.34, Si 2.39, Si 2.53, Si 2.65", "guest_moves_Å": 3.6, "film's_largest_move_Å": 0.2, "lesser_sites_passed": 2}, {"top_eV": 0.81, "top_is": "the highest point of a pull or a band, as no saddle converged", "neighbours_at_the_top_Å": "Si 2.14, Si 2.26, Si 2.27, Si 2.57, Si 2.58, Si 2.91", "next_site_eV": 0.61, "neighbours_there_Å": "Si 2.24, Si 2.25, Si 2.32, Si 2.44, Si 2.48", "guest_moves_Å": 2.7, "film's_largest_move_Å": 0.2, "lesser_sites_passed": 1}, {"top_eV": 0.83, "top_is": "the highest point of a pull or a band, as no saddle converged", "neighbours_at_the_top_Å": "Si 2.20, Si 2.28, Si 2.37, Si 2.47", "next_site_eV": 0.59, "neighbours_there_Å": "Si 2.18, Si 2.21, Si 2.31, Si 2.44, Si 2.44", "guest_moves_Å": 1.9, "film's_largest_move_Å": 0.2}, {"top_eV": 0.96, "top_is": "the highest point of a pull or a band, as no saddle converged", "neighbours_at_the_top_Å": "Si 2.25, Si 2.35, Si 2.38, Si 2.43, Si 2.66, Si 2.83, Si 2.87, Si 2.88", "next_site_eV": 0.81, "neighbours_there_Å": "Si 2.26, Si 2.28, Si 2.29, Si 2.31, Si 2.51", "guest_moves_Å": 2.7, "film's_largest_move_Å": 0.3, "lesser_sites_passed": 1}], "film's_bonds_changed_at_the_end": "none", "lasting_change_in_the_film_eV": 0.0}}}, "doubts": ["Some of these results are doubtful; see the notes after them."], "notes_on_the_results": {"doubts": ["The highest top in cell 1 is the highest point of a pull or a band, as no saddle converged, so it's rough, and more often too high than too low.", "The highest top in cell 3 is the highest point of a pull or a band, as no saddle converged, so it's rough, and more often too high than too low."]}, "run_times": ["further relaxations at one charge, in r²SCAN at the searches' cutoff, in our DFT code, 3 runs (121 atoms): 145 to 155 s each on one H100.", "a stretch of the search for hops, in r²SCAN at the searches' cutoff, in our DFT code, 3 runs (121 atoms): 566 to 1,435 s each on one H100.", "bands that could complete a lower chain, in r²SCAN at the searches' cutoff, in our DFT code, 3 runs (121 atoms): 21 to 36 s each on one H100.", "single points in r²SCAN, with the search for lower states, in our DFT code, 10 runs (120 to 121 atoms): 173 to 897 s each on 8 vCPUs (AMD EPYC 9755).", "single points in r²SCAN, then r²SCAN+rVV10, then PBEsol, with the search for lower states, in our DFT code, 8 runs (121 atoms): 207 to 321 s each on 8 vCPUs (AMD EPYC 9755).", "single points in HSE06, then DD-PBE0, with the search for lower states, in our DFT code, 8 runs (121 atoms): 28 to 34 s each on one H100.", "relaxations of the film with the guest taken out, in r²SCAN at the searches' cutoff, in our DFT code, 3 runs (120 atoms): 1,109 to 1,386 s each on 4 vCPUs (AMD EPYC 9755)."]}